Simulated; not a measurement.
{"formula": "InGa2Se4", "space_group": "P-42m", "property": "plasma frequency and Fermi velocity", "method": {"name": "r²SCAN+rVV10", "program": "The DFT code and BoltzTraP2 26.3.1", "known_error": "In our tests on 28 metals, its plasma frequencies missed the measured ones by 13% in the median and were mostly too high, most of all in the magnets Fe and FeSn, at 1.7 and 2.6 times the measured."}, "notes": ["BoltzTraP2 interpolated the bands from 120 irreducible k-points. The sums over the Fermi surface are at 300 K, without spin–orbit coupling. The plasma frequency is Drude's, unscreened. All electrons are taken to have one mean free path λ, which isn't calculated. Correlations that make electrons heavier are left out."], "values": {"plasma_frequency_eV": 3.33, "rms_fermi_velocity_1e5_m_per_s": 5.95, "resistivity_times_mean_free_path_1e-16_ohm_m2": 26.7, "lowest_plasma_frequency_eV": 3.32, "highest_plasma_frequency_eV": 3.34, "resistivity_times_mean_free_path_along_best_axis_1e-16_ohm_m2": 26.5, "resistivity_times_mean_free_path_along_worst_axis_1e-16_ohm_m2": 27.0}, "structure": {"cell": {"a": 5.643, "c": 5.98}, "sites": [["In", "1a", 0, 0, 0], ["Ga", "2f", 0.5, 0, 0.5], ["Se", "4n", 0.2712, 0.2712, 0.2568]], "relaxed_in": "r²SCAN+rVV10", "starting_structure": "a calculated one from the Alexandria database"}, "ground_state": {"method": "r²SCAN+rVV10", "program": "dft", "energy_above_hull_meV_per_atom": 139, "magnetic_order": "none"}, "notes_on_the_results": {"notes": ["The plasma frequency is 3.34 eV in the ab plane and 3.32 along c, with a root mean square of 3.33. On their own k-mesh, these sums have 0.33 states per eV and atom at the Fermi level.", "The resistivity times λ is 26.5 × 10⁻¹⁶ Ω m² in the ab plane and 27.0 along c, with a harmonic mean of 26.7."]}, "run_times": {"this_property": ["r²SCAN+rVV10 single point with band energies (7 atoms, 250 k-points, bands at 48 k-points): 27 s on 4 vCPUs (Intel Xeon).", "r²SCAN+rVV10 single point with band energies, 2 runs (7 atoms, 250 k-points): 22 s (bands at 120 k-points) and 30 s (bands at 320 k-points) on 16 vCPUs (Intel Xeon).", "BoltzTraP2, band interpolation and Boltzmann transport, 2 runs (7 atoms, 4 bands): 4 s (48 irreducible k-points) and 4 s (120 irreducible k-points) on 4 vCPUs (AMD EPYC).", "Together these used 16 vCPU-minutes."]}}